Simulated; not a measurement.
{"formula": "YRh2", "space_group": "Fd-3m", "property": "Bader charges", "method": {"name": "r²SCAN, with Bader's analysis of the density", "program": "our DFT code", "known_error": "In our tests on over 100 crystals, our DFT code's and VASP's mean charges of an element differed by 0.01 e in the median, and by about 0.3 e at most, in perchlorates, where our DFT code's match a calculation with all the electrons."}, "notes": ["A Bader charge is not an oxidation state: in a salt it's usually smaller, and in an alloy it also counts how the atoms share the space.", "Our own script averages the atoms' charges, and gives any maximum of the density on a bond between two like atoms of a non-metal or metalloid to those atoms.", "Electrons between the atoms, as in an electride, count as an atom's unless the density has a maximum there."], "values": {"mean_charges_e": {"Y": 1.66, "Rh": -0.83}, "mean_basin_volumes_Å3": {"Y": 14.6, "Rh": 19.1}}, "structure": {"origin_choice": 2, "cell": {"a": 7.499}, "sites": [["Y", "8a", 0.125, 0.125, 0.125], ["Rh", "16d", 0.5, 0.5, 0.5]], "relaxed_in": "r²SCAN", "starting_structure": "a measured one from the Crystallography Open Database"}, "ground_state": {"method": "r²SCAN", "program": "our DFT code", "energy_above_hull_meV_per_atom": 0, "magnetic_order": "none"}, "run_times": {"this_property": ["Our DFT code, r²SCAN single point with Bader charges (6 atoms, 1,024 k-points): 6 s on 4 vCPUs (AMD EPYC)."]}}